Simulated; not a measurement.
{"series": "Core levels of the products of the adsorption of compounds of Al on Mo(110), with half a layer of O in threefold hollows (2×1)", "what_changes": "the ligands", "about": "These values are gathered from the members' own records, and the series may have further members that aren't given here. A pair of members is compared in the methods that have both. The methods disagree on it if two put it in opposite orders, each by more than any stated margin, and it's otherwise too close to tell if one is within that margin. Signs are counted likewise. A percentage is null where the mean size is within the margin. Agreement between methods doesn't show that they're right.", "quantities": [{"quantity": "Al 2p3/2 binding energy from the Fermi level, in eV", "methods_and_checks": ["Plane-wave PAW DFT in VASP 6.6.1, as the difference of total energies with and without a core hole, corrected on a surface for the hole's periodic images. Each functional takes the same structure, which r²SCAN+rVV10 in our DFT code relaxed, mostly from a learned potential's proposal. Each element's binding energies are tied to one measured line, so the functionals' agreement on their size shows little, and it's their changes between members that test them. The runs have a frozen core, and on our test molecules r²SCAN's 2p shifts of Al, Si, P and S were on average 6 to 7% larger than all-electron PySCF's, by up to 0.6 eV, and some metals' were off by as large a share or more. A small shift whose initial- and final-state parts nearly cancel can be off by a larger one. A member with unlike atoms of an element gives the sort that its note names. Unless the quantity names an element, that atom can be of another element from one member to the next, as the one that binds comes first. Outside metals each face has its own zero, its vacuum level, so a change of binding energy between faces includes that of their potentials, and spectra wouldn't show it as it stands. Members can differ in their site and coverage, and their own records have the known errors."], "members": [{"member": "AlCl3", "note": "2p3/2 of Al in AlCl2, bonded to 2 Cl, and to 2 O of the surface; its sort is unchecked against measurements", "r²SCAN": 74.7, "RPBE": 74.62, "PBEsol": 74.48}, {"member": "AlMe2Cl", "note": "2p3/2 of Al in CH3AlCl, bonded to C and Cl, and to 2 O of the surface; its sort is unchecked against measurements", "r²SCAN": 74.3, "RPBE": 74.26, "PBEsol": 74.14}, {"member": "AlMe3", "note": "2p3/2 of Al in C2H6Al, bonded to 2 C, and to 2 O of the surface; its sort is unchecked against measurements", "r²SCAN": 73.18, "RPBE": 73.21, "PBEsol": 73.09}, {"member": "AlMe2(OiPr)", "note": "2p3/2 of Al in C4H10AlO, bonded to O and C, and to 2 O of the surface; its sort is unchecked against measurements", "r²SCAN": 74.1, "RPBE": 74.1, "PBEsol": 73.97}, {"member": "AlEt3", "note": "2p3/2 of Al in C4H10Al, bonded to 2 C, and to 2 O of the surface; its sort is unchecked against measurements", "r²SCAN": 73.06, "RPBE": 73.09, "PBEsol": 72.96}], "agreement": {"margin": 0.1, "all methods": {"on_each_member's_sign": {"agree": 5, "disagree": 0}, "on_each_pair's_order": {"agree": 10, "disagree": 0}}, "RPBE against r²SCAN": {"on_each_member's_sign": {"agree": 5, "disagree": 0}, "on_each_pair's_order": {"agree": 10, "disagree": 0}, "mean_difference": -0.012, "mean_absolute_difference_as_percent_of_the_mean_size": 0.0, "mean_absolute_difference_in_changes_between_members_as_percent_of_their_mean_size": 6.6}, "PBEsol against r²SCAN": {"on_each_member's_sign": {"agree": 5, "disagree": 0}, "on_each_pair's_order": {"agree": 10, "disagree": 0}, "mean_difference": -0.14, "mean_absolute_difference_as_percent_of_the_mean_size": 0.2, "mean_absolute_difference_in_changes_between_members_as_percent_of_their_mean_size": 7.3}}}, {"quantity": "shift of the named atom's line from the free molecule's, in eV", "methods_and_checks": ["Plane-wave PAW DFT in VASP 6.6.1, as the difference of total energies with and without a core hole, corrected on a surface for the hole's periodic images. Each functional takes the same structure, which r²SCAN+rVV10 in our DFT code relaxed, mostly from a learned potential's proposal. Each element's binding energies are tied to one measured line, so the functionals' agreement on their size shows little, and it's their changes between members that test them. The runs have a frozen core, and on our test molecules r²SCAN's 2p shifts of Al, Si, P and S were on average 6 to 7% larger than all-electron PySCF's, by up to 0.6 eV, and some metals' were off by as large a share or more. A small shift whose initial- and final-state parts nearly cancel can be off by a larger one. A member with unlike atoms of an element gives the sort that its note names. Unless the quantity names an element, that atom can be of another element from one member to the next, as the one that binds comes first. Outside metals each face has its own zero, its vacuum level, so a change of binding energy between faces includes that of their potentials, and spectra wouldn't show it as it stands. Members can differ in their site and coverage, and their own records have the known errors."], "members": [{"member": "AlCl3", "note": "2p3/2 of Al in AlCl2, bonded to 2 Cl, and to 2 O of the surface; counted from free AlCl3's Al bonded to 3 Cl; its sort is unchecked against measurements", "r²SCAN": -2.85, "RPBE": -2.87, "PBEsol": -2.77}, {"member": "AlMe2Cl", "note": "2p3/2 of Al in CH3AlCl, bonded to C and Cl, and to 2 O of the surface; counted from free AlMe2Cl's Al bonded to 2 C and Cl; its sort is unchecked against measurements", "r²SCAN": -1.06, "RPBE": -1.18, "PBEsol": -1.08}, {"member": "AlMe3", "note": "2p3/2 of Al in C2H6Al, bonded to 2 C, and to 2 O of the surface; counted from free AlMe3's Al bonded to 3 C; its sort is unchecked against measurements", "r²SCAN": -1.06, "RPBE": -1.17, "PBEsol": -1.08}, {"member": "AlMe2(OiPr)", "note": "2p3/2 of Al in C4H10AlO, bonded to O and C, and to 2 O of the surface; counted from free AlMe2(OiPr)'s Al bonded to O and 2 C; its sort is unchecked against measurements", "r²SCAN": -0.25, "RPBE": -0.35, "PBEsol": -0.25}, {"member": "AlEt3", "note": "2p3/2 of Al in C4H10Al, bonded to 2 C, and to 2 O of the surface; counted from free AlEt3's Al bonded to 3 C; its sort is unchecked against measurements", "r²SCAN": -0.75, "RPBE": -0.86, "PBEsol": -0.76}], "agreement": {"margin": 0.1, "all methods": {"on_each_member's_sign": {"agree": 5, "disagree": 0}, "on_each_pair's_order": {"agree": 9, "disagree": 0, "too_close_to_tell": 1}}, "RPBE against r²SCAN": {"on_each_member's_sign": {"agree": 5, "disagree": 0}, "on_each_pair's_order": {"agree": 9, "disagree": 0, "too_close_to_tell": 1}, "mean_difference": -0.092, "mean_absolute_difference_as_percent_of_the_mean_size": 7.7, "mean_absolute_difference_in_changes_between_members_as_percent_of_their_mean_size": 3.8}, "PBEsol against r²SCAN": {"on_each_member's_sign": {"agree": 5, "disagree": 0}, "on_each_pair's_order": {"agree": 9, "disagree": 0, "too_close_to_tell": 1}, "mean_difference": 0.006, "mean_absolute_difference_as_percent_of_the_mean_size": 2.2, "mean_absolute_difference_in_changes_between_members_as_percent_of_their_mean_size": 4.0}}}, {"quantity": "Cl 2p3/2 binding energy from the Fermi level, in eV", "methods_and_checks": ["Plane-wave PAW DFT in VASP 6.6.1, as the difference of total energies with and without a core hole, corrected on a surface for the hole's periodic images. Each functional takes the same structure, which r²SCAN+rVV10 in our DFT code relaxed, mostly from a learned potential's proposal. Each element's binding energies are tied to one measured line, so the functionals' agreement on their size shows little, and it's their changes between members that test them. The runs have a frozen core, and on our test molecules r²SCAN's 2p shifts of Al, Si, P and S were on average 6 to 7% larger than all-electron PySCF's, by up to 0.6 eV, and some metals' were off by as large a share or more. A small shift whose initial- and final-state parts nearly cancel can be off by a larger one. A member with unlike atoms of an element gives the sort that its note names. Unless the quantity names an element, that atom can be of another element from one member to the next, as the one that binds comes first. Outside metals each face has its own zero, its vacuum level, so a change of binding energy between faces includes that of their potentials, and spectra wouldn't show it as it stands. Members can differ in their site and coverage, and their own records have the known errors."], "members": [{"member": "AlCl3", "note": "2p3/2 of Cl, bonded to 3 Mo of the surface; its sort is unchecked against measurements", "r²SCAN": 198.98, "RPBE": 199.04, "PBEsol": 199.09}, {"member": "AlMe2Cl", "note": "2p3/2 of Cl in CH3AlCl, bonded to Al, and to Mo of the surface; its sort is unchecked against measurements", "r²SCAN": 199.33, "RPBE": 199.33, "PBEsol": 199.31}], "agreement": {"margin": 0.1, "all methods": {"on_each_member's_sign": {"agree": 2, "disagree": 0}, "on_each_pair's_order": {"agree": 1, "disagree": 0}}, "RPBE against r²SCAN": {"on_each_member's_sign": {"agree": 2, "disagree": 0}, "on_each_pair's_order": {"agree": 1, "disagree": 0}, "mean_difference": 0.03, "mean_absolute_difference_as_percent_of_the_mean_size": 0.0, "mean_absolute_difference_in_changes_between_members_as_percent_of_their_mean_size": 17.1}, "PBEsol against r²SCAN": {"on_each_member's_sign": {"agree": 2, "disagree": 0}, "on_each_pair's_order": {"agree": 1, "disagree": 0}, "mean_difference": 0.045, "mean_absolute_difference_as_percent_of_the_mean_size": 0.0, "mean_absolute_difference_in_changes_between_members_as_percent_of_their_mean_size": 37.1}}}, {"quantity": "shift from the substrate's own line, of a surface atom that the species has changed, in eV", "methods_and_checks": ["Plane-wave PAW DFT in VASP 6.6.1, as the difference of total energies with and without a core hole, corrected on a surface for the hole's periodic images. Each functional takes the same structure, which r²SCAN+rVV10 in our DFT code relaxed, mostly from a learned potential's proposal. Each element's binding energies are tied to one measured line, so the functionals' agreement on their size shows little, and it's their changes between members that test them. The runs have a frozen core, and on our test molecules r²SCAN's 2p shifts of Al, Si, P and S were on average 6 to 7% larger than all-electron PySCF's, by up to 0.6 eV, and some metals' were off by as large a share or more. A small shift whose initial- and final-state parts nearly cancel can be off by a larger one. A member with unlike atoms of an element gives the sort that its note names. Unless the quantity names an element, that atom can be of another element from one member to the next, as the one that binds comes first. Outside metals each face has its own zero, its vacuum level, so a change of binding energy between faces includes that of their potentials, and spectra wouldn't show it as it stands. Members can differ in their site and coverage, and their own records have the known errors."], "members": [{"member": "AlCl3", "note": "3d5/2 of surface Mo bonded to O and 10 Mo, and to Cl of the species; its sort is unchecked against measurements", "r²SCAN": 0.23, "RPBE": 0.18, "PBEsol": 0.18}, {"member": "AlMe2Cl", "note": "3d5/2 of surface Mo bonded to O and 10 Mo, and to C of the species; its sort is unchecked against measurements", "r²SCAN": 0.09, "RPBE": 0.05, "PBEsol": 0.06}, {"member": "AlMe3", "note": "3d5/2 of surface Mo bonded to O and 10 Mo, and to C of the species; its sort is unchecked against measurements", "r²SCAN": 0.26, "RPBE": 0.22, "PBEsol": 0.21}, {"member": "AlMe2(OiPr)", "note": "3d5/2 of surface Mo bonded to O and 10 Mo, and to C of the species; its sort is unchecked against measurements", "r²SCAN": 0.09, "RPBE": 0.06, "PBEsol": 0.07}, {"member": "AlEt3", "note": "3d5/2 of surface Mo bonded to O and 10 Mo, and to C of the species; its sort is unchecked against measurements", "r²SCAN": 0.28, "RPBE": 0.23, "PBEsol": 0.22}], "agreement": {"margin": 0.1, "all methods": {"on_each_member's_sign": {"agree": 3, "disagree": 0, "too_close_to_tell": 2}, "on_each_pair's_order": {"agree": 6, "disagree": 0, "too_close_to_tell": 4}}, "RPBE against r²SCAN": {"on_each_member's_sign": {"agree": 3, "disagree": 0, "too_close_to_tell": 2}, "on_each_pair's_order": {"agree": 6, "disagree": 0, "too_close_to_tell": 4}, "mean_difference": -0.042, "mean_absolute_difference_as_percent_of_the_mean_size": 22.1, "mean_absolute_difference_in_changes_between_members_as_percent_of_their_mean_size": 9.1}, "PBEsol against r²SCAN": {"on_each_member's_sign": {"agree": 3, "disagree": 0, "too_close_to_tell": 2}, "on_each_pair's_order": {"agree": 6, "disagree": 0, "too_close_to_tell": 4}, "mean_difference": -0.042, "mean_absolute_difference_as_percent_of_the_mean_size": 22.1, "mean_absolute_difference_in_changes_between_members_as_percent_of_their_mean_size": 18.2}}}, {"quantity": "C 1s binding energy from the Fermi level, in eV", "methods_and_checks": ["Plane-wave PAW DFT in VASP 6.6.1, as the difference of total energies with and without a core hole, corrected on a surface for the hole's periodic images. Each functional takes the same structure, which r²SCAN+rVV10 in our DFT code relaxed, mostly from a learned potential's proposal. Each element's binding energies are tied to one measured line, so the functionals' agreement on their size shows little, and it's their changes between members that test them. The runs have a frozen core, and on our test molecules r²SCAN's 2p shifts of Al, Si, P and S were on average 6 to 7% larger than all-electron PySCF's, by up to 0.6 eV, and some metals' were off by as large a share or more. A small shift whose initial- and final-state parts nearly cancel can be off by a larger one. A member with unlike atoms of an element gives the sort that its note names. Unless the quantity names an element, that atom can be of another element from one member to the next, as the one that binds comes first. Outside metals each face has its own zero, its vacuum level, so a change of binding energy between faces includes that of their potentials, and spectra wouldn't show it as it stands. Members can differ in their site and coverage, and their own records have the known errors."], "members": [{"member": "AlMe2Cl", "note": "1s of C in CH3, bonded to 3 H, and to 3 Mo of the surface; its sort is unchecked against measurements", "r²SCAN": 283.73, "RPBE": 283.82, "PBEsol": 283.88}, {"member": "AlMe3", "note": "1s of C in CH3, bonded to 3 H, and to 3 Mo of the surface; its sort is unchecked against measurements", "r²SCAN": 283.71, "RPBE": 283.8, "PBEsol": 283.86}, {"member": "AlMe2(OiPr)", "note": "1s of C in CH3, bonded to 3 H, and to 3 Mo of the surface; its sort is unchecked against measurements", "r²SCAN": 283.82, "RPBE": 283.91, "PBEsol": 283.96}, {"member": "AlEt3", "note": "1s of C in C2H5, bonded to 2 H and C, and to 2 Mo of the surface; its sort is unchecked against measurements", "r²SCAN": 283.54, "RPBE": 283.62, "PBEsol": 283.71}], "agreement": {"margin": 0.1, "all methods": {"on_each_member's_sign": {"agree": 4, "disagree": 0}, "on_each_pair's_order": {"agree": 3, "disagree": 0, "too_close_to_tell": 3}}, "RPBE against r²SCAN": {"on_each_member's_sign": {"agree": 4, "disagree": 0}, "on_each_pair's_order": {"agree": 4, "disagree": 0, "too_close_to_tell": 2}, "mean_difference": 0.0875, "mean_absolute_difference_as_percent_of_the_mean_size": 0.0, "mean_absolute_difference_in_changes_between_members_as_percent_of_their_mean_size": 3.5}, "PBEsol against r²SCAN": {"on_each_member's_sign": {"agree": 4, "disagree": 0}, "on_each_pair's_order": {"agree": 3, "disagree": 0, "too_close_to_tell": 3}, "mean_difference": 0.152, "mean_absolute_difference_as_percent_of_the_mean_size": 0.1, "mean_absolute_difference_in_changes_between_members_as_percent_of_their_mean_size": 10.5}}}]}